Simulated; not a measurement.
{"material": "amorphous In₅₁Si₂₈Ga₂₁ oxide", "family": "amorphous oxide semiconductors", "design": {"base": "In", "second": "Ga", "second_percent": 21, "third": "Si", "third_percent": 28, "fourth": null, "fourth_percent": 0}, "nominal_atomic_percent": {"Ga": 7.95, "In": 19.32, "O": 62.12, "Si": 10.61}, "method": "One cell of this glass, which learned potentials quenched from the melt and DFT then relaxed. One cell's values scatter about the glass's. Springs kept the hot anions from pairing. So fast a quench leaves more disorder than a real glass has, and the composition may really crystallise or unmix. VASP then calculated the cells in r²SCAN+rVV10 at one k-point, without spin. A cell counts as relaxed if no force is over 0.15 eV/Å. A learned potential proposes how the ions follow a strain or a field, and directions in which it slides are pinned. That can leave one cell's modulus a fifth too high. The moduli are Voigt's averages, an upper bound. Neighbours are counted within 1.32 times the cation's usual distance to its three nearest anions, and their means are over the cations. The mean bond length averages each kind of bond's median. The formation energy is from the elements' crystals and molecules, whose runs had their own cutoff and k-meshes, with no correction. The electrons' responses are plain r²SCAN's. The spectrum is of independent electrons on a finer mesh, with the empty bands raised by HSE06's shift. Tauc's line is fitted where α is 30,000 to 200,000 per cm, and no gap is given where it ends well below the cells' lowest transitions. The index is at 633 nm, from ε∞ in a finite field, with that spectrum's dispersion.", "check_against_measurements": {"summary": "Against measurements on dense films and bulk glasses of oxides and oxynitrides, this method's mean error, and its root-mean-square error in a change, were: density 1% low and 5% (45 cases); Young's modulus 18% low and 21% (29 cases); index 1% high and 3% (34 cases); dielectric constant κ 3% low and 37% (76 cases); Tauc gap 13% low and 23% (31 cases, and 1 with no value). Over amorphous materials of all sorts, they were 1% high and 2% for 50 bond lengths, and 1% high and 13% for 53 coordination numbers. No formation energy or thermal conductivity was compared.", "properties": {"density": {"bar": "met", "least_change_taken_as_resolved": "12%"}, "Young's modulus": {"bar": "missed, with an error in a change of 21% (23% among films), against a bar of 11% and 64% for predicting no change", "least_change_taken_as_resolved": "26%"}, "refractive index": {"bar": "missed, with an error in a change of 4.1% among films, against a bar of 3.5% and 19% for predicting no change", "least_change_taken_as_resolved": "7%"}, "dielectric constant κ": {"bar": "missed, with an error in a change of 37% (45% among films), against a bar of 15% and 90% for predicting no change", "least_change_taken_as_resolved": "57%"}, "mean bond length": {"bar": "missed, with an error in a change of 2.7% among films, against a bar of 2% and 22% for predicting no change", "least_change_taken_as_resolved": "4%"}, "mean coordination number": {"bar": "missed, with an error in a change of 13% (15% among films), against a bar of 10% and 69% for predicting no change", "least_change_taken_as_resolved": "17%"}}}, "atoms_in_the_cell": {"Ga": 8, "In": 20, "O": 64, "Si": 11}, "density_g_per_cm3": 5.333, "youngs_modulus_gpa": 107.1, "mean_coordination": 5.128, "mean_bond_length_angstrom": 1.99, "formation_energy_ev_per_atom": -2.185, "bulk_modulus_gpa": 96.695, "shear_modulus_gpa": 40.71, "failures": [], "structure_from_the_learned_potential": {"cubic_cell_side_angstrom": 10.964, "positions_angstrom": {"Ga": [[1.988, 10.215, 7.166], [2.353, 9.536, 3.909], [10.027, 5.749, 2.71], [9.498, 3.891, 5.773], [6.135, 2.932, 5.721], [4.119, 10.721, 1.714], [1.924, 7.835, 8.983], [7.557, 7.576, 1.153]], "In": [[9.344, 2.124, 10.659], [8.126, 7.034, 8.471], [9.667, 2.55, 2.898], [1.121, 0.615, 1.873], [4.815, 3.765, 10.647], [6.117, 0.967, 10.179], [4.496, 5.266, 7.647], [1.934, 3.887, 5.89], [4.67, 4.906, 3.697], [6.162, 10.779, 7.085], [8.745, 10.026, 9.838], [2.33, 5.813, 0.273], [5.395, 7.229, 10.071], [4.484, 0.474, 4.668], [7.623, 10.858, 2.194], [3.404, 10.228, 9.893], [9.956, 8.881, 3.158], [0.206, 1.698, 8.083], [5.748, 7.622, 5.814], [10.717, 5.099, 8.74]], "O": [[5.619, 0.459, 2.735], [1.837, 8.188, 7.073], [7.82, 3.449, 6.712], [9.994, 6.754, 9.972], [5.511, 2.27, 0.983], [9.52, 6.984, 4.037], [9.638, 4.343, 3.935], [5.68, 7.618, 1.229], [2.179, 1.267, 7.607], [10.124, 1.139, 1.466], [10.157, 8.498, 5.788], [9.474, 1.993, 5.042], [9.924, 0.673, 9.268], [6.963, 1.179, 5.435], [8.86, 10.685, 3.923], [3.678, 8.173, 9.569], [2.837, 10.367, 5.54], [3.853, 8.968, 2.589], [0.737, 5.073, 2.07], [1.628, 9.744, 8.957], [6.922, 10.495, 8.875], [5.126, 2.575, 3.947], [5.926, 4.05, 8.443], [9.736, 5.755, 6.477], [2.648, 0.252, 0.6], [2.787, 3.873, 1.133], [4.054, 5.515, 9.922], [3.002, 0.319, 3.169], [0.732, 9.895, 3.076], [5.455, 4.646, 5.633], [4.203, 0.047, 8.087], [7.645, 2.474, 9.339], [0.082, 3.381, 6.743], [5.996, 6.936, 8.012], [3.276, 3.487, 7.422], [7.869, 0.466, 0.252], [1.437, 5.813, 6.003], [1.62, 5.948, 9.013], [2.195, 7.795, 4.439], [4.847, 1.738, 6.531], [7.442, 7.922, 10.295], [6.529, 5.013, 0.051], [5.344, 6.978, 3.795], [3.864, 6.733, 6.269], [5.099, 10.35, 0.175], [10.379, 7.291, 1.688], [8.511, 4.962, 8.723], [5.609, 9.672, 5.483], [7.602, 1.917, 2.854], [1.352, 7.668, 10.941], [10.123, 9.232, 0.147], [2.678, 4.136, 3.874], [8.64, 10.679, 6.488], [10.86, 3.219, 9.577], [8.157, 5.972, 1.885], [7.81, 7.405, 6.162], [9.361, 8.822, 8.18], [3.646, 6.243, 2.042], [0.958, 2.543, 2.814], [8.707, 3.628, 1.112], [4.355, 2.106, 9.398], [8.053, 8.871, 2.278], [0.164, 10.683, 6.862], [6.357, 4.087, 2.496]], "Si": [[8.513, 0.696, 5.17], [10.678, 7.733, 0.136], [3.749, 1.786, 7.858], [7.432, 4.619, 1.314], [9.309, 7.076, 5.632], [6.04, 2.296, 2.568], [9.874, 9.67, 6.894], [4.576, 7.519, 2.435], [1.802, 3.883, 2.459], [2.294, 7.151, 5.897], [7.491, 3.75, 8.35]]}}, "structure_relaxed_by_dft": {"cubic_cell_side_angstrom": 10.925, "positions_angstrom": {"Ga": [[1.969, 10.18, 7.115], [2.354, 9.48, 3.878], [10.007, 5.716, 2.675], [9.453, 3.888, 5.77], [6.097, 2.947, 5.712], [4.108, 10.702, 1.699], [1.9, 7.815, 8.938], [7.546, 7.542, 1.154]], "In": [[9.309, 2.092, 10.625], [8.13, 6.978, 8.433], [9.646, 2.527, 2.906], [1.117, 0.611, 1.858], [4.776, 3.759, 10.624], [6.089, 0.958, 10.143], [4.441, 5.277, 7.658], [1.911, 3.823, 5.87], [4.65, 4.883, 3.678], [6.149, 10.733, 7.06], [8.691, 9.952, 9.811], [2.305, 5.784, 0.263], [5.38, 7.266, 10.021], [4.481, 0.464, 4.655], [7.623, 10.816, 2.193], [3.375, 10.219, 9.84], [9.939, 8.843, 3.17], [0.207, 1.669, 8.077], [5.714, 7.585, 5.801], [10.713, 5.042, 8.676]], "O": [[5.618, 0.459, 2.73], [1.744, 8.153, 7.034], [7.778, 3.457, 6.695], [10.008, 6.734, 9.915], [5.503, 2.255, 0.98], [9.508, 6.935, 4.018], [9.636, 4.327, 3.933], [5.664, 7.588, 1.22], [2.162, 1.288, 7.515], [10.081, 1.114, 1.467], [10.11, 8.496, 5.726], [9.459, 1.995, 5.063], [9.84, 0.649, 9.207], [6.931, 1.191, 5.423], [8.857, 10.661, 3.922], [3.678, 8.184, 9.438], [2.847, 10.299, 5.508], [3.827, 8.941, 2.572], [0.748, 5.03, 2.011], [1.592, 9.744, 8.912], [6.868, 10.412, 8.856], [5.096, 2.574, 3.934], [5.881, 4.035, 8.411], [9.683, 5.764, 6.494], [2.634, 0.282, 0.575], [2.809, 3.824, 1.127], [4.051, 5.535, 9.905], [2.994, 0.346, 3.155], [0.739, 9.857, 3.05], [5.419, 4.668, 5.62], [4.18, 0.063, 8.042], [7.599, 2.445, 9.308], [0.06, 3.401, 6.786], [5.999, 6.912, 7.985], [3.252, 3.494, 7.422], [7.834, 0.452, 0.255], [1.422, 5.751, 6.008], [1.635, 5.91, 8.991], [2.151, 7.732, 4.405], [4.816, 1.758, 6.504], [7.452, 7.899, 10.254], [6.51, 4.976, 0.046], [5.305, 6.953, 3.782], [3.822, 6.753, 6.285], [5.079, 10.284, 0.165], [10.371, 7.268, 1.675], [8.497, 4.917, 8.729], [5.599, 9.638, 5.445], [7.591, 1.912, 2.874], [1.387, 7.674, 10.898], [10.109, 9.223, 0.153], [2.661, 4.125, 3.866], [8.578, 10.638, 6.481], [10.843, 3.183, 9.582], [8.149, 5.937, 1.879], [7.77, 7.402, 6.107], [9.34, 8.77, 8.137], [3.617, 6.217, 2.014], [0.96, 2.52, 2.831], [8.696, 3.598, 1.116], [4.318, 2.098, 9.381], [8.033, 8.829, 2.297], [0.151, 10.672, 6.802], [6.347, 4.068, 2.495]], "Si": [[8.482, 0.706, 5.166], [10.669, 7.724, 0.128], [3.729, 1.802, 7.828], [7.417, 4.587, 1.307], [9.271, 7.064, 5.602], [6.026, 2.28, 2.566], [9.833, 9.644, 6.862], [4.549, 7.488, 2.417], [1.812, 3.848, 2.444], [2.247, 7.111, 5.877], [7.447, 3.736, 8.336]]}}, "run_times": ["melt and quench on the learned potential PET-MAD-S 1.6 (with VASP's single points, to correct its pressure), 6 runs (100 to 103 atoms): 3,604 to 4,716 s each on 16 vCPUs (AMD EPYC).", "r²SCAN+rVV10 relaxation in VASP, 6 runs (100 to 103 atoms): 1,018 to 5,728 s each on 16 vCPUs (AMD EPYC, Intel Xeon).", "r²SCAN response to a field in VASP, 4 runs (100 to 103 atoms): 907 to 2,732 s each on 16 vCPUs (AMD EPYC, Intel Xeon).", "r²SCAN+rVV10 force constants in VASP, 4 runs (100 to 103 atoms): 1,479 to 2,170 s each on 16 vCPUs (AMD EPYC, Intel Xeon).", "r²SCAN+rVV10 elastic constants in VASP, 6 runs (100 to 103 atoms): 1,911 to 3,216 s each on 16 vCPUs (AMD EPYC, Intel Xeon).", "HSE06 levels in VASP, 4 runs (100 to 103 atoms): 174 to 481 s each on 16 vCPUs (AMD EPYC, Intel Xeon).", "r²SCAN optical spectrum in VASP, 4 runs (100 to 103 atoms): 1,034 to 2,951 s each on 16 vCPUs (AMD EPYC, Intel Xeon)."]}